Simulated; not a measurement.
{"formula": "Sc3GaTe2", "space_group": "C2/m", "property": "Bader charges", "method": {"name": "r²SCAN, with Bader's analysis of the density", "program": "our DFT code", "known_error": "In our tests on over 100 crystals, our DFT code's and VASP's mean charges of an element differed by 0.01 e in the median, and by about 0.3 e at most, in perchlorates, where our DFT code's match a calculation with all the electrons."}, "notes": ["Sites are numbered by element in the order of the structure's list, and are given only where an element's atoms differ by 0.05 e or more.", "A Bader charge is not an oxidation state: in a salt it's usually smaller, and in an alloy it also counts how the atoms share the space.", "Our own script averages the atoms' charges, and gives any maximum of the density on a bond between two like atoms of a non-metal or metalloid to those atoms.", "Electrons between the atoms, as in an electride, count as an atom's unless the density has a maximum there.", "The values leave out spin–orbit coupling."], "structure": {"cell": {"a": 7.053, "b": 12.223, "c": 7.164, "beta": 109.22}, "sites": [["Sc", "4i", 0.2794, 0, 0.7776], ["Sc", "8j", 0.2474, 0.3235, 0.7733], ["Ga", "4g", 0, 0.3322, 0], ["Te", "2a", 0, 0, 0], ["Te", "2d", 0, 0.5, 0.5], ["Te", "4h", 0, 0.1606, 0.5]], "relaxed_in": "r²SCAN", "starting_structure": "a calculated one from the Alexandria database"}, "values": {"mean_charges_e": {"Sc": 1.55, "Ga": -1.93, "Te": -1.35}, "charges_of_unlike_sites_e": {"Te1": -1.39, "Te2": -1.34, "Te3": -1.34}, "mean_basin_volumes_Å3": {"Sc": 12.5, "Ga": 32.7, "Te": 37.8}}, "ground_state": {"method": "r²SCAN", "program": "our DFT code", "energy_above_hull_meV_per_atom": 48, "magnetic_order": "none"}, "run_times": {"this_property": ["Our DFT code, r²SCAN single point with Bader charges (12 atoms, 288 k-points): 21 s on 16 vCPUs (Intel Xeon)."]}}